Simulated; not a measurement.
{"material": "amorphous B₂O₃ on InP", "family": "amorphous insulators on silicon, germanium and other cubic channels", "design": {"channel": "InP", "host": "B", "guest": null, "share": 0.3, "nitrogen": 0}, "what": "one periodic stack of amorphous B₂O₃ and InP(001), with two interfaces", "formula": "In48B72O120P40", "method": "A stack is periodic, with two abrupt interfaces on InP(001), and has no native oxide, interlayer, hydrogen or fixed charge. Both of the channel's faces end in In. The insulator has just enough extra anions to take the electrons of the faces' cut bonds. The insulator was melted and quenched between the faces by the learned potential PET-MAD, with every mass set to 25 u, under restraints that keep the channel whole, its back bonds free of anions, the anions apart and the film unpolarised. Then r²SCAN relaxed it for up to about eight steps at one k-point, with the channel's inner planes held, and lined up the two sides by the potentials at their atoms. The insulator's edges are medians over 6 cells of the glass alone, which PET-MAD quenched and r²SCAN relaxed. They are from PBE0 with 1/ε∞ of exact exchange, in one snapshot of PET-MAD's zero-point and 300 K vibrations. The channel's edges are HSE06's at r²SCAN's lattice, with the valence edge raised as spin–orbit coupling raises r²SCAN's. The code is our DFT code, but for the channel's lattice and spin–orbit shift and the glass's ε∞, which are VASP's.", "check_against_measurements": {"summary": "This method failed its check, against internal photoemission from one group on 12 channels and photoemission from seven groups on silicon. Between channels, a change in the insulator's conduction edge over the channel's valence edge was 0.68 eV off (root mean square), where 0.5 was allowed and predicting no change gives 0.70. A change of insulator was 0.69 eV off for electrons, against 0.64, and 0.87 for holes, against 0.92. Without silica, both were about twice as far off as predicting no change. Against internal photoemission, the conduction edges of insulators other than silica lay 0.5 eV too low on silicon, on average, and 0.5 eV too high on germanium. Barriers for holes were 0.7 eV too high on average, and Al₂O₃'s and HfO₂'s on silicon 0.9 to 2.3 eV too high. Nine of the alloy channels weren't compared, SiGe among them. The channel's gap, which the barrier for electrons subtracts, is unchecked, as are the density, the permittivity and the bonds.", "properties": {}}, "caveats": ["The potential feels no long-range field, and it sets where the ions near the interface end up, and so the interface's dipole. Melting eight pairs again in r²SCAN moved their mean barriers by up to 0.7 eV, and the standard errors leave that out.", "A stack has a gap if r²SCAN gives it over 0.3 eV at its one k-point. The others are averaged in, and the mean is unsound if they are the majority.", "By our own rule, a cell is partly crystallised if its cations' strongest Bragg peak is over half a perfect crystal's. Glassy ones have 0.15 to 0.4 of it, and some lie between.", "The hybrid's gaps of these glasses can miss those of real films by about 2 eV either way. Silica's is 9.9 eV against a measured 8.9 (Afanas'ev and Stesmans, 2000)."], "this_stack": {"electron_barrier_ev": 5.756, "hole_barrier_ev": 3.298, "r2scan_gap_at_one_k_point_ev": 1.552}, "mean_of_all_stacks": {"electron_barrier_ev": 5.051, "hole_barrier_ev": 4.004, "percent_with_a_gap": 100.0}, "partly_crystallised": false, "strongest_bragg_peak_of_the_cations": 0.147, "mean_atom_of_the_channel_faces": {"bonds_to_insulator_anions": 2.562, "bonds_to_insulator_cations": 0.062, "bonds_along_the_face": 0.0, "share_with_under_four_bonds": 0.0}, "largest_force_left_ev_angstrom": 0.272, "quench_ps": 13.8, "structure_from_learned_potential": {"lattice_angstrom": [[11.81, 0.0, 0.0], [0.0, 11.81, 0.0], [0.0, 0.0, 36.799]], "sites_fractional": [["In", 0.0128, 0.0216, 0.4044], ["In", 0.2535, 0.2616, 0.4032], ["In", 0.9798, 0.4884, 0.396], ["In", 0.2725, 0.7623, 0.394], ["In", 0.5037, 0.998, 0.4004], ["In", 0.7723, 0.2462, 0.4041], ["In", 0.519, 0.4944, 0.3978], ["In", 0.7467, 0.7635, 0.4077], ["P", 0.1345, 0.3858, 0.3606], ["P", 0.3728, 0.1293, 0.3641], ["P", 0.1294, 0.8872, 0.3628], ["P", 0.3911, 0.6236, 0.3593], ["P", 0.6424, 0.3658, 0.3612], ["P", 0.8809, 0.1222, 0.3605], ["P", 0.6287, 0.8759, 0.3607], ["P", 0.8661, 0.6331, 0.363], ["In", 0.005, 0.2535, 0.322], ["In", 0.2521, 0.0055, 0.3211], ["In", 0.0023, 0.7536, 0.3233], ["In", 0.2564, 0.5073, 0.3201], ["In", 0.5031, 0.2508, 0.3224], ["In", 0.7517, 0.0017, 0.3211], ["In", 0.5072, 0.7549, 0.3199], ["In", 0.7517, 0.5025, 0.3209], ["P", 0.125, 0.125, 0.2808], ["P", 0.375, 0.375, 0.2808], ["P", 0.125, 0.625, 0.2808], ["P", 0.375, 0.875, 0.2808], ["P", 0.625, 0.125, 0.2808], ["P", 0.875, 0.375, 0.2808], ["P", 0.625, 0.625, 0.2808], ["P", 0.875, 0.875, 0.2808], ["In", 0.0, 0.0, 0.2407], ["In", 0.25, 0.25, 0.2407], ["In", 0.0, 0.5, 0.2407], ["In", 0.25, 0.75, 0.2407], ["In", 0.5, 0.0, 0.2407], ["In", 0.75, 0.25, 0.2407], ["In", 0.5, 0.5, 0.2407], ["In", 0.75, 0.75, 0.2407], ["P", 0.125, 0.375, 0.2006], ["P", 0.375, 0.125, 0.2006], ["P", 0.125, 0.875, 0.2006], ["P", 0.375, 0.625, 0.2006], ["P", 0.625, 0.375, 0.2006], ["P", 0.875, 0.125, 0.2006], ["P", 0.625, 0.875, 0.2006], ["P", 0.875, 0.625, 0.2006], ["In", 0.0, 0.25, 0.1605], ["In", 0.25, 0.0, 0.1605], ["In", 0.0, 0.75, 0.1605], ["In", 0.25, 0.5, 0.1605], ["In", 0.5, 0.25, 0.1605], ["In", 0.75, 0.0, 0.1605], ["In", 0.5, 0.75, 0.1605], ["In", 0.75, 0.5, 0.1605], ["P", 0.125, 0.125, 0.1203], ["P", 0.375, 0.375, 0.1203], ["P", 0.125, 0.625, 0.1203], ["P", 0.375, 0.875, 0.1203], ["P", 0.625, 0.125, 0.1203], ["P", 0.875, 0.375, 0.1203], ["P", 0.625, 0.625, 0.1203], ["P", 0.875, 0.875, 0.1203], ["In", 0.0011, 0.0001, 0.0806], ["In", 0.2541, 0.2418, 0.0809], ["In", 0.0044, 0.4957, 0.0819], ["In", 0.2469, 0.7539, 0.0833], ["In", 0.498, 0.9995, 0.081], ["In", 0.7492, 0.2529, 0.0796], ["In", 0.5047, 0.4996, 0.0807], ["In", 0.7613, 0.7394, 0.0805], ["P", 0.1215, 0.3638, 0.0424], ["P", 0.3707, 0.1146, 0.0393], ["P", 0.138, 0.8835, 0.0415], ["P", 0.3738, 0.6321, 0.0462], ["P", 0.6384, 0.389, 0.0368], ["P", 0.8737, 0.1218, 0.0406], ["P", 0.623, 0.8637, 0.045], ["P", 0.9056, 0.6313, 0.0405], ["In", 0.9907, 0.2492, 0.0007], ["In", 0.2502, 0.985, 0.9906], ["In", 0.0558, 0.7479, 0.9966], ["In", 0.2631, 0.4896, 0.0125], ["In", 0.4987, 0.2541, 0.0082], ["In", 0.7467, 0.9861, 0.0072], ["In", 0.5029, 0.7467, 0.0038], ["In", 0.7795, 0.5186, 0.9981], ["B", 0.8671, 0.3821, 0.9368], ["O", 0.928, 0.7092, 0.9563], ["O", 0.4878, 0.654, 0.7671], ["O", 0.7651, 0.7956, 0.676], ["O", 0.9274, 0.0765, 0.663], ["B", 0.2533, 0.9155, 0.5444], ["B", 0.6888, 0.0703, 0.6261], ["O", 0.0109, 0.7817, 0.5894], ["O", 0.801, 0.295, 0.8554], ["O", 0.4021, 0.18, 0.6393], ["B", 0.3867, 0.8594, 0.461], ["O", 0.7486, 0.5133, 0.607], ["O", 0.4771, 0.0255, 0.6707], ["O", 0.3747, 0.7568, 0.8094], ["O", 0.1958, 0.3893, 0.5134], ["B", 0.7355, 0.2719, 0.8237], ["O", 0.8792, 0.8612, 0.4254], ["O", 0.837, 0.4922, 0.9286], ["B", 0.8221, 0.5264, 0.526], ["O", 0.0123, 0.5707, 0.4502], ["O", 0.7165, 0.5703, 0.8841], ["B", 0.954, 0.7214, 0.9187], ["O", 0.5797, 0.1048, 0.6208], ["B", 0.8074, 0.6562, 0.8016], ["B", 0.4887, 0.1025, 0.6437], ["O", 0.1419, 0.8638, 0.9581], ["O", 0.4122, 0.4917, 0.9318], ["O", 0.2398, 0.8591, 0.7478], ["B", 0.7673, 0.7617, 0.7113], ["O", 0.5391, 0.4658, 0.7789], ["O", 0.7483, 0.454, 0.7322], ["O", 0.0535, 0.5328, 0.512], ["O", 0.3672, 0.3002, 0.926], ["B", 0.2976, 0.4029, 0.6448], ["B", 0.3885, 0.3893, 0.9476], ["O", 0.6698, 0.3547, 0.8126], ["O", 0.6434, 0.1107, 0.9847], ["O", 0.0568, 0.0153, 0.8511], ["O", 0.4181, 0.1285, 0.8968], ["O", 0.509, 0.5915, 0.979], ["B", 0.5614, 0.3521, 0.7923], ["O", 0.8294, 0.8672, 0.9768], ["O", 0.4508, 0.4683, 0.5514], ["O", 0.4964, 0.0369, 0.5349], ["B", 0.9943, 0.7674, 0.7972], ["B", 0.4912, 0.1995, 0.7534], ["B", 0.5825, 0.674, 0.4439], ["B", 0.6522, 0.5731, 0.6167], ["O", 0.9311, 0.1013, 0.57], ["B", 0.7093, 0.396, 0.7046], ["O", 0.4757, 0.3133, 0.8186], ["B", 0.3596, 0.103, 0.8653], ["O", 0.7558, 0.6894, 0.8332], ["B", 0.8157, 0.5715, 0.9014], ["B", 0.6385, 0.1585, 0.4542], ["O", 0.4104, 0.3846, 0.4246], ["O", 0.8728, 0.4679, 0.5547], ["B", 0.4007, 0.6625, 0.4813], ["O", 0.6791, 0.34, 0.6785], ["B", 0.4857, 0.6761, 0.8836], ["B", 0.145, 0.5222, 0.8817], ["B", 0.0403, 0.0978, 0.5828], ["O", 0.3781, 0.5997, 0.511], ["O", 0.41, 0.1685, 0.7786], ["B", 0.4782, 0.5543, 0.7874], ["O", 0.3984, 0.8737, 0.9754], ["O", 0.1845, 0.1866, 0.5024], ["O", 0.7531, 0.056, 0.5959], ["B", 0.8255, 0.0456, 0.6789], ["O", 0.8254, 0.9427, 0.5494], ["B", 0.9009, 0.8993, 0.5244], ["B", 0.9304, 0.8061, 0.6145], ["O", 0.5679, 0.2799, 0.7605], ["O", 0.1193, 0.4717, 0.7882], ["O", 0.4094, 0.5599, 0.8186], ["O", 0.4373, 0.8435, 0.7546], ["O", 0.5768, 0.1157, 0.4824], ["B", 0.4435, 0.055, 0.7052], ["O", 0.1556, 0.424, 0.949], ["O", 0.1411, 0.4068, 0.8848], ["B", 0.1504, 0.5414, 0.9459], ["O", 0.6205, 0.1115, 0.4202], ["B", 0.5251, 0.2619, 0.5664], ["B", 0.4492, 0.9134, 0.9436], ["B", 0.4174, 0.4913, 0.5173], ["O", 0.7368, 0.1645, 0.8082], ["O", 0.2761, 0.3027, 0.4595], ["O", 0.7348, 0.6821, 0.9769], ["O", 0.1461, 0.5728, 0.8485], ["O", 0.1577, 0.9321, 0.8019], ["O", 0.1259, 0.144, 0.5634], ["B", 0.9767, 0.0084, 0.6379], ["B", 0.3712, 0.373, 0.4593], ["B", 0.135, 0.5202, 0.8166], ["O", 0.9156, 0.6852, 0.7936], ["O", 0.5757, 0.6912, 0.8603], ["O", 0.3814, 0.8789, 0.4241], ["B", 0.9096, 0.9073, 0.4582], ["O", 0.342, 0.7607, 0.4749], ["O", 0.3128, 0.3414, 0.6154], ["O", 0.9349, 0.3308, 0.4214], ["B", 0.0686, 0.8383, 0.5627], ["O", 0.7755, 0.8375, 0.7395], ["O", 0.4204, 0.2236, 0.5765], ["B", 0.411, 0.2233, 0.8115], ["B", 0.4318, 0.9548, 0.5198], ["O", 0.9256, 0.0948, 0.811], ["O", 0.7177, 0.2406, 0.4567], ["O", 0.1429, 0.5895, 0.9124], ["O", 0.4835, 0.6266, 0.4576], ["O", 0.8267, 0.0213, 0.715], ["B", 0.5529, 0.1239, 0.518], ["O", 0.9904, 0.8452, 0.8251], ["O", 0.3659, 0.889, 0.5423], ["O", 0.1571, 0.6011, 0.9776], ["B", 0.3458, 0.9023, 0.7417], ["B", 0.1754, 0.1678, 0.9484], ["B", 0.7558, 0.5655, 0.7429], ["B", 0.1614, 0.8543, 0.7739], ["B", 0.39, 0.1816, 0.9285], ["O", 0.7664, 0.6469, 0.7172], ["O", 0.4058, 0.8968, 0.9105], ["B", 0.07, 0.9306, 0.8257], ["O", 0.5717, 0.3526, 0.5853], ["O", 0.2832, 0.4615, 0.6716], ["O", 0.6402, 0.6027, 0.4203], ["O", 0.8796, 0.3687, 0.9744], ["B", 0.816, 0.0883, 0.7979], ["O", 0.8623, 0.5518, 0.4924], ["O", 0.3585, 0.9953, 0.7214], ["O", 0.2187, 0.0094, 0.526], ["O", 0.0812, 0.7696, 0.7727], ["B", 0.975, 0.5491, 0.4858], ["B", 0.526, 0.4572, 0.5793], ["O", 0.6646, 0.6616, 0.6403], ["O", 0.5826, 0.2172, 0.5379], ["B", 0.1318, 0.5928, 0.4457], ["O", 0.8939, 0.6559, 0.8955], ["O", 0.3434, 0.1763, 0.8384], ["B", 0.4322, 0.7502, 0.7762], ["O", 0.7516, 0.5851, 0.7792], ["O", 0.1074, 0.1363, 0.9766], ["O", 0.497, 0.1433, 0.7208], ["B", 0.1532, 0.4848, 0.4995], ["B", 0.1305, 0.8427, 0.9214], ["B", 0.7777, 0.5104, 0.5723], ["B", 0.0305, 0.2761, 0.4368], ["O", 0.1834, 0.8473, 0.5646], ["O", 0.4216, 0.4113, 0.4901], ["O", 0.7257, 0.0497, 0.6607], ["O", 0.1576, 0.652, 0.4168], ["O", 0.9866, 0.9928, 0.4579], ["B", 0.8187, 0.756, 0.9705], ["O", 0.4815, 0.165, 0.9563], ["O", 0.8886, 0.2968, 0.9139], ["O", 0.7221, 0.5631, 0.5421], ["B", 0.4761, 0.5828, 0.944], ["O", 0.012, 0.8804, 0.5333], ["B", 0.1502, 0.3548, 0.9178], ["O", 0.8628, 0.8713, 0.4907], ["B", 0.6825, 0.6494, 0.858], ["O", 0.3123, 0.9964, 0.8633], ["O", 0.0876, 0.1887, 0.4191], ["O", 0.0617, 0.0478, 0.6158], ["O", 0.38, 0.678, 0.8692], ["O", 0.2022, 0.5392, 0.4694], ["O", 0.4316, 0.9402, 0.4825], ["B", 0.8765, 0.2514, 0.8783], ["O", 0.5507, 0.9724, 0.9478], ["O", 0.7885, 0.9965, 0.777], ["O", 0.5042, 0.6672, 0.9203], ["B", 0.7576, 0.7289, 0.6452], ["B", 0.5616, 0.0798, 0.9609], ["O", 0.8417, 0.7329, 0.6195], ["O", 0.38, 0.3789, 0.9855], ["O", 0.1434, 0.2427, 0.9221], ["B", 0.7947, 0.9528, 0.7427], ["B", 0.9747, 0.093, 0.8445], ["O", 0.9359, 0.8999, 0.6362], ["O", 0.9477, 0.1628, 0.8731], ["O", 0.6218, 0.7784, 0.4493], ["B", 0.3849, 0.6645, 0.8314], ["O", 0.2812, 0.1174, 0.9476], ["O", 0.0737, 0.322, 0.4675], ["B", 0.3794, 0.2463, 0.6103], ["B", 0.1734, 0.1159, 0.5304], ["O", 0.55, 0.5462, 0.6021], ["B", 0.1791, 0.2957, 0.4881], ["B", 0.8374, 0.0334, 0.5722], ["O", 0.033, 0.7941, 0.9076], ["B", 0.3103, 0.9194, 0.8901], ["O", 0.2103, 0.866, 0.8966]]}, "structure_after_r2scan": {"lattice_angstrom": [[11.81, 0.0, 0.0], [0.0, 11.81, 0.0], [0.0, 0.0, 36.799]], "sites_fractional": [["In", 0.0047, 0.0197, 0.4033], ["In", 0.254, 0.2543, 0.4038], ["In", 0.9815, 0.4847, 0.3944], ["In", 0.2534, 0.754, 0.3941], ["In", 0.5109, 0.9702, 0.4089], ["In", 0.7671, 0.2421, 0.4043], ["In", 0.5182, 0.5032, 0.3989], ["In", 0.7362, 0.7643, 0.4011], ["P", 0.1361, 0.3805, 0.3603], ["P", 0.3804, 0.1189, 0.368], ["P", 0.1213, 0.8862, 0.3618], ["P", 0.3842, 0.6246, 0.36], ["P", 0.639, 0.3693, 0.3628], ["P", 0.8762, 0.1235, 0.3592], ["P", 0.6214, 0.8792, 0.3566], ["P", 0.8643, 0.6282, 0.3619], ["In", 0.0043, 0.2523, 0.3219], ["In", 0.2547, 0.0069, 0.3227], ["In", 0.9989, 0.7513, 0.3226], ["In", 0.2548, 0.5048, 0.3201], ["In", 0.4994, 0.2465, 0.3245], ["In", 0.7511, 0.0021, 0.3201], ["In", 0.5015, 0.751, 0.3193], ["In", 0.7492, 0.4994, 0.3205], ["P", 0.125, 0.125, 0.2808], ["P", 0.375, 0.375, 0.2808], ["P", 0.125, 0.625, 0.2808], ["P", 0.375, 0.875, 0.2808], ["P", 0.625, 0.125, 0.2808], ["P", 0.875, 0.375, 0.2808], ["P", 0.625, 0.625, 0.2808], ["P", 0.875, 0.875, 0.2808], ["In", 0.0, 0.0, 0.2407], ["In", 0.25, 0.25, 0.2407], ["In", 0.0, 0.5, 0.2407], ["In", 0.25, 0.75, 0.2407], ["In", 0.5, 0.0, 0.2407], ["In", 0.75, 0.25, 0.2407], ["In", 0.5, 0.5, 0.2407], ["In", 0.75, 0.75, 0.2407], ["P", 0.125, 0.375, 0.2006], ["P", 0.375, 0.125, 0.2006], ["P", 0.125, 0.875, 0.2006], ["P", 0.375, 0.625, 0.2006], ["P", 0.625, 0.375, 0.2006], ["P", 0.875, 0.125, 0.2006], ["P", 0.625, 0.875, 0.2006], ["P", 0.875, 0.625, 0.2006], ["In", 0.0, 0.25, 0.1605], ["In", 0.25, 0.0, 0.1605], ["In", 0.0, 0.75, 0.1605], ["In", 0.25, 0.5, 0.1605], ["In", 0.5, 0.25, 0.1605], ["In", 0.75, 0.0, 0.1605], ["In", 0.5, 0.75, 0.1605], ["In", 0.75, 0.5, 0.1605], ["P", 0.125, 0.125, 0.1203], ["P", 0.375, 0.375, 0.1203], ["P", 0.125, 0.625, 0.1203], ["P", 0.375, 0.875, 0.1203], ["P", 0.625, 0.125, 0.1203], ["P", 0.875, 0.375, 0.1203], ["P", 0.625, 0.625, 0.1203], ["P", 0.875, 0.875, 0.1203], ["In", 0.9978, 0.0032, 0.0793], ["In", 0.2565, 0.2399, 0.08], ["In", 0.0044, 0.4957, 0.0814], ["In", 0.2497, 0.7508, 0.0821], ["In", 0.4941, 0.0046, 0.08], ["In", 0.7465, 0.2537, 0.0789], ["In", 0.5014, 0.5004, 0.08], ["In", 0.7557, 0.7451, 0.0802], ["P", 0.1255, 0.3658, 0.0421], ["P", 0.3657, 0.112, 0.0363], ["P", 0.1213, 0.8658, 0.0404], ["P", 0.3787, 0.6345, 0.0426], ["P", 0.6263, 0.3836, 0.0344], ["P", 0.8709, 0.1278, 0.0384], ["P", 0.617, 0.8669, 0.0436], ["P", 0.8876, 0.6209, 0.0395], ["In", 0.991, 0.2633, 0.9992], ["In", 0.2264, 0.9424, 0.9869], ["In", 0.0333, 0.7197, 0.9965], ["In", 0.267, 0.4888, 0.0095], ["In", 0.489, 0.2494, 0.0022], ["In", 0.7404, 0.9917, 0.0057], ["In", 0.5124, 0.7467, 0.9974], ["In", 0.7536, 0.5191, 0.996], ["B", 0.8403, 0.3853, 0.938], ["O", 0.893, 0.697, 0.9555], ["O", 0.4485, 0.635, 0.755], ["O", 0.7284, 0.8211, 0.6756], ["O", 0.9081, 0.0922, 0.6669], ["B", 0.2032, 0.9187, 0.5389], ["B", 0.681, 0.0782, 0.6251], ["O", 0.9809, 0.7983, 0.5894], ["O", 0.7515, 0.3246, 0.8614], ["O", 0.4001, 0.1907, 0.6362], ["B", 0.3448, 0.8728, 0.4602], ["O", 0.7412, 0.5238, 0.6065], ["O", 0.4659, 0.0278, 0.6654], ["O", 0.3427, 0.7494, 0.7964], ["O", 0.1872, 0.393, 0.5123], ["B", 0.6868, 0.291, 0.8304], ["O", 0.8603, 0.864, 0.422], ["O", 0.7646, 0.4762, 0.9324], ["B", 0.7981, 0.5026, 0.5246], ["O", 0.9911, 0.5628, 0.4504], ["O", 0.6713, 0.5862, 0.8879], ["B", 0.9244, 0.6914, 0.9182], ["O", 0.5722, 0.106, 0.616], ["B", 0.7724, 0.6831, 0.8028], ["B", 0.4815, 0.1074, 0.6396], ["O", 0.1154, 0.8193, 0.9559], ["O", 0.3768, 0.5034, 0.9254], ["O", 0.2058, 0.8715, 0.7396], ["B", 0.7097, 0.7972, 0.7115], ["O", 0.4995, 0.4496, 0.77], ["O", 0.6996, 0.4916, 0.7329], ["O", 0.0291, 0.5184, 0.512], ["O", 0.3757, 0.3104, 0.9156], ["B", 0.26, 0.3968, 0.6421], ["B", 0.3774, 0.3969, 0.9401], ["O", 0.6304, 0.37, 0.8128], ["O", 0.627, 0.1013, 0.9793], ["O", 0.0252, 0.0606, 0.8368], ["O", 0.404, 0.1296, 0.8881], ["O", 0.4857, 0.5977, 0.9701], ["B", 0.5317, 0.3462, 0.7887], ["O", 0.8083, 0.8691, 0.9724], ["O", 0.4376, 0.4887, 0.5511], ["O", 0.4643, 0.0489, 0.5318], ["B", 0.955, 0.8004, 0.7907], ["B", 0.49, 0.1784, 0.7521], ["B", 0.5513, 0.7109, 0.4401], ["B", 0.6432, 0.5785, 0.6179], ["O", 0.918, 0.0852, 0.5593], ["B", 0.6604, 0.4515, 0.7021], ["O", 0.4411, 0.3054, 0.8128], ["B", 0.3232, 0.1047, 0.8612], ["O", 0.7434, 0.6965, 0.8387], ["B", 0.7677, 0.5588, 0.9046], ["B", 0.6391, 0.1459, 0.4542], ["O", 0.4084, 0.3943, 0.4245], ["O", 0.8475, 0.4463, 0.5537], ["B", 0.3742, 0.6822, 0.4811], ["O", 0.6288, 0.415, 0.6728], ["B", 0.452, 0.6906, 0.8757], ["B", 0.1176, 0.494, 0.881], ["B", 0.0134, 0.1123, 0.5788], ["O", 0.3616, 0.6142, 0.5098], ["O", 0.4037, 0.1454, 0.7751], ["B", 0.4463, 0.5429, 0.7789], ["O", 0.3888, 0.8643, 0.9716], ["O", 0.1803, 0.1901, 0.5007], ["O", 0.7591, 0.0657, 0.598], ["B", 0.8042, 0.0666, 0.6816], ["O", 0.7875, 0.9423, 0.5472], ["B", 0.8556, 0.8952, 0.5205], ["B", 0.9057, 0.8263, 0.6158], ["O", 0.5599, 0.2642, 0.7602], ["O", 0.104, 0.4737, 0.7843], ["O", 0.3915, 0.5597, 0.8123], ["O", 0.3992, 0.8216, 0.7389], ["O", 0.5747, 0.0988, 0.4813], ["B", 0.4363, 0.0474, 0.7011], ["O", 0.1277, 0.3893, 0.9475], ["O", 0.1256, 0.379, 0.8827], ["B", 0.1231, 0.5073, 0.9456], ["O", 0.6278, 0.096, 0.4201], ["B", 0.5198, 0.2721, 0.5616], ["B", 0.4236, 0.9121, 0.9388], ["B", 0.4052, 0.5078, 0.5168], ["O", 0.6822, 0.1765, 0.8219], ["O", 0.275, 0.3091, 0.4591], ["O", 0.7031, 0.6905, 0.9781], ["O", 0.1113, 0.5494, 0.8487], ["O", 0.1275, 0.9572, 0.7922], ["O", 0.1003, 0.1632, 0.5604], ["B", 0.9503, 0.0334, 0.6383], ["B", 0.3672, 0.3834, 0.459], ["B", 0.1092, 0.5069, 0.8153], ["O", 0.8712, 0.7218, 0.7885], ["O", 0.5489, 0.7053, 0.8551], ["O", 0.3497, 0.8802, 0.4231], ["B", 0.878, 0.9163, 0.4551], ["O", 0.3051, 0.7746, 0.4761], ["O", 0.3071, 0.3521, 0.6129], ["O", 0.9326, 0.3245, 0.4186], ["B", 0.0263, 0.8294, 0.5573], ["O", 0.7015, 0.8785, 0.7378], ["O", 0.4162, 0.239, 0.5737], ["B", 0.3875, 0.2086, 0.806], ["B", 0.389, 0.9753, 0.5175], ["O", 0.865, 0.1148, 0.8042], ["O", 0.711, 0.2344, 0.4566], ["O", 0.1128, 0.5577, 0.9125], ["O", 0.4584, 0.6599, 0.4558], ["O", 0.7966, 0.0475, 0.7179], ["B", 0.538, 0.1232, 0.5155], ["O", 0.9545, 0.8844, 0.8165], ["O", 0.3193, 0.9147, 0.5396], ["O", 0.1342, 0.5692, 0.9768], ["B", 0.3157, 0.8995, 0.7319], ["B", 0.1522, 0.1367, 0.9464], ["B", 0.7014, 0.6023, 0.7451], ["B", 0.1267, 0.8749, 0.7656], ["B", 0.4165, 0.2027, 0.9149], ["O", 0.7033, 0.6847, 0.7197], ["O", 0.3652, 0.9004, 0.9079], ["B", 0.0375, 0.9672, 0.8151], ["O", 0.5709, 0.3654, 0.5773], ["O", 0.2145, 0.4437, 0.6674], ["O", 0.6202, 0.6345, 0.4212], ["O", 0.8718, 0.3777, 0.9738], ["B", 0.749, 0.1132, 0.7996], ["O", 0.839, 0.5234, 0.4905], ["O", 0.3415, 0.996, 0.7144], ["O", 0.1518, 0.0092, 0.523], ["O", 0.0397, 0.7963, 0.7653], ["B", 0.9521, 0.5317, 0.4853], ["B", 0.5185, 0.4693, 0.5768], ["O", 0.6496, 0.6667, 0.6418], ["O", 0.5719, 0.219, 0.5331], ["B", 0.1085, 0.5923, 0.4466], ["O", 0.8681, 0.6136, 0.8979], ["O", 0.3111, 0.1628, 0.8308], ["B", 0.3952, 0.7341, 0.7628], ["O", 0.7031, 0.6193, 0.7817], ["O", 0.0731, 0.137, 0.9731], ["O", 0.5037, 0.1199, 0.7198], ["B", 0.1357, 0.4867, 0.5004], ["B", 0.0981, 0.8135, 0.919], ["B", 0.7596, 0.5027, 0.5717], ["B", 0.0282, 0.2724, 0.4347], ["O", 0.142, 0.8336, 0.5541], ["O", 0.4136, 0.4292, 0.4893], ["O", 0.7083, 0.0687, 0.6609], ["O", 0.1341, 0.641, 0.4151], ["O", 0.9569, 0.0001, 0.4556], ["B", 0.7924, 0.7581, 0.9694], ["O", 0.4846, 0.1734, 0.9453], ["O", 0.8776, 0.3152, 0.9119], ["O", 0.7024, 0.5493, 0.5405], ["B", 0.4425, 0.5953, 0.9363], ["O", 0.9599, 0.8496, 0.5273], ["B", 0.133, 0.3234, 0.9153], ["O", 0.8162, 0.8884, 0.4856], ["B", 0.6547, 0.6629, 0.8594], ["O", 0.2563, 0.0124, 0.8672], ["O", 0.0858, 0.1834, 0.4179], ["O", 0.0237, 0.0849, 0.6145], ["O", 0.3512, 0.6904, 0.8585], ["O", 0.1811, 0.5517, 0.4719], ["O", 0.3835, 0.962, 0.4797], ["B", 0.8435, 0.2776, 0.8768], ["O", 0.526, 0.9716, 0.9401], ["O", 0.7035, 0.0402, 0.7749], ["O", 0.4616, 0.6827, 0.9129], ["B", 0.7326, 0.7458, 0.647], ["B", 0.5491, 0.0754, 0.9537], ["O", 0.8178, 0.7535, 0.6217], ["O", 0.3728, 0.377, 0.9772], ["O", 0.1498, 0.2121, 0.9173], ["B", 0.7328, 0.9902, 0.7426], ["B", 0.9313, 0.126, 0.8344], ["O", 0.9168, 0.9225, 0.6356], ["O", 0.9125, 0.1972, 0.8635], ["O", 0.581, 0.8208, 0.4392], ["B", 0.3595, 0.666, 0.8215], ["O", 0.2375, 0.0595, 0.9469], ["O", 0.0724, 0.324, 0.4643], ["B", 0.3761, 0.2594, 0.608], ["B", 0.1428, 0.1246, 0.5279], ["O", 0.5424, 0.5516, 0.6018], ["B", 0.1753, 0.3, 0.4869], ["B", 0.819, 0.0316, 0.5687], ["O", 0.0055, 0.7573, 0.9044], ["B", 0.2634, 0.9275, 0.8914], ["O", 0.1678, 0.8632, 0.895]]}, "definitions": "The barrier for holes is the channel's valence edge less the insulator's, and that for electrons is the insulator's conduction edge less the channel's. By our own rule, the glass's valence edge passes over one filled level for every 20 anions, which in oxides usually puts it 0.2 to 0.7 eV under the highest, and with nitrogen can put it further. Its conduction edge passes over up to as many empty levels that are spread over fewer than ten atoms.", "run_times": ["r²SCAN and HSE06 on the channel's crystal in our DFT code (8 atoms): 28 s on 16 vCPUs (AMD EPYC).", "melt, quench and vibrations of the glass with PET-MAD, 6 runs (130 atoms): 1,594 to 1,760 s each on 4 vCPUs (Intel Xeon).", "r²SCAN relaxation of the glass in our DFT code, 6 runs (130 atoms): 505 to 1,236 s each on 16 vCPUs (AMD EPYC, Intel Xeon).", "levels of the glass in our DFT code, once with HSE06 and twice with dielectric-dependent PBE0, 6 runs (130 atoms): 222 to 370 s each on 16 vCPUs (AMD EPYC, Intel Xeon).", "melt and quench of the insulator on the channel with PET-MAD, 10 runs (280 atoms): 940 to 2,915 s each on 16 vCPUs (AMD EPYC, Intel Xeon).", "r²SCAN relaxation of the stack in our DFT code, 10 runs (280 atoms): 222 to 887 s each on 16 vCPUs (AMD EPYC, Intel Xeon)."]}